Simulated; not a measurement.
{"formula": "Y2MgS4", "space_group": "Fd-3m", "property": "electric field gradients and quadrupole couplings", "method": {"name": "r²SCAN", "program": "dft", "known_error": "In our tests on 74 crystals, 83 quadrupole couplings of various elements lay typically 10% from the measured ones, and within 25% four times in five, though small ones can be far off."}, "notes": ["The gradients are for atoms at rest. Vzz is the tensor's principal value of largest size. A coupling is the size of eQVzz/h, for the isotope's tabulated quadrupole moment Q (Stone, IAEA, INDC(NDS)-0833, 2021).", "The remaining notes are on the crystal's structure and ground state.", "The gap in r²SCAN is typically 20 to 30% too narrow, by our tests."], "structure": {"origin_choice": 2, "cell": {"a": 11.141}, "sites": [["Y", "16c", 0, 0, 0], ["Mg", "8b", 0.375, 0.375, 0.375], ["S", "32e", 0.2456, 0.2456, 0.2456]], "relaxed_in": "r²SCAN", "starting_structure": "a calculated one from the Materials Project"}, "values": {"sites": {"Y": {"Vzz_1e21_V_per_m2": 0.47, "asymmetry": 0.0}, "Mg": {"Vzz_1e21_V_per_m2": 0.0}, "S": {"Vzz_1e21_V_per_m2": 3.15, "asymmetry": 0.0, "Vzz_axis": "along ⟨111⟩ (towards a neighbouring Mg)", "isotope": "33S", "quadrupole_coupling_size_MHz": 5.29, "highest_NQR_line_MHz": 2.65}}}, "ground_state": {"method": "r²SCAN", "program": "dft", "energy_above_hull_meV_per_atom": 11, "magnetic_order": "none"}, "notes_on_the_results": {"notes": ["Among the atoms of S, Vzz lies along 4 different directions.", "By Löwdin's projections, S's p orbital along the axis of Vzz holds 1.66 electrons, and the two across it 1.67 each on average. These counts move charge from anions to cations, so they compare only between sites with like neighbours, and to about 0.03 electron. In our tests an imbalance of under 0.2 electron followed the gradient poorly."]}, "run_times": {"this_property": ["r²SCAN single point with electric field gradients (14 atoms, 5×5×5 k-mesh): 7 s on 4 vCPUs (AMD EPYC).", "r²SCAN single point (14 atoms, 5×5×5 k-mesh): 9 s on 4 vCPUs (AMD EPYC).", "Together these used 64 vCPU-seconds."]}}